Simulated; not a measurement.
{"formula": "Hf3N4", "space_group": "I-43d", "property": "the elastic constants, and the bulk, shear and Young's moduli", "method": {"name": "small strains, starting from the crystal as relaxed in RPBE", "program": "our DFT code", "run_in": "RPBE", "as_run": ["Our DFT code strained the relaxed crystal, in RPBE."], "in_general": "The cell is strained slightly along each independent direction, its atoms are relaxed, and the elastic constants are read from the stresses, in the ground state's own method and magnetic order. The moduli are Hill's means for a dense polycrystal at 0 K. They say how a perfect crystal gives at first, and nothing of when it yields or breaks. Our DFT code, VASP or ABINIT gives the forces and stresses, and our own scripts fit the constants to them. Outside our DFT code they also relax the atoms, and they correct VASP's stress for its cutoff."}, "notes": ["Our DFT code strained the relaxed crystal, in RPBE."], "structure": {"cell": {"a": 6.788}, "sites": [["Hf", "12a", 0.375, 0, 0.25], ["N", "16c", 0.0641, 0.0641, 0.0641]], "relaxed_in": "RPBE", "starting_structure": "a measured one from the Crystallography Open Database"}, "values": {"bulk_modulus_in_GPa": 175, "shear_modulus_in_GPa": 95, "Young's_modulus_in_GPa": 242}, "notes_on_the_results": {"notes": ["Elastic constants in GPa (atoms relaxed under strains of about 1%): C₁₁ = 327, C₁₂ = 98.8, C₄₄ = 84.3.", "A polycrystal, by Hill's mean: bulk modulus 175 GPa, shear modulus 95.2 GPa, Young's modulus 242 GPa, Poisson's ratio 0.27."]}, "run_times": {"this_calculation": ["Our DFT code, RPBE relaxation in a fixed cell for the elastic constants, 3 runs (14 atoms, 5×5×5 k-mesh): from 7 s (1 step) to 45 s (5 steps) on 4 vCPUs, summing to 78 s."]}}